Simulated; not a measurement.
{"step": "CCCCC* → CCCC* + C*", "face": "Mo(110)", "about": "Part of a survey of atoms and small clusters of C, B, Si and P, some with N or O, which a precursor or co-reactant might leave in the thermal atomic layer deposition of Mo on itself. The slab was cut from the crystal at rev-vdW-DF2's lattice (a = 3.149 Å), and is 6.7 Å thick, with its lowest 50% of atoms held. In rev-vdW-DF2's tests of this slab with Cl, CO and an adatom, a finer k-mesh than the energies' moved an energy of adsorption by up to 0.03 eV (1.5%), a wider cell (where the site was the same) by 0.02 eV (0.8%), and more held layers by 0.02 eV (0.9%), where the percentages are of those energies' mean size. ", "method": "Plane-wave PAW DFT in our DFT code. rev-vdW-DF2 made the structures and vibrations, from starts that learned potentials proposed, and r²SCAN+rVV10, optB88-vdW and RPBE are single points on those structures. optB88-vdW is close kin to rev-vdW-DF2, so their agreement shows little, and RPBE has no dispersion, so it binds large fragments too weakly. A star marks what is adsorbed. Each fragment is alone in its cell on a clean face, where a film that grows is crowded and rough. Energies are electronic, with no zero-point energy unless they say so. The slab is Mo64, with its lowest 32 atoms held, in a cell of 1.12 nm² by 22.5 Å, with a dipole correction. Its k-mesh is 2×2 shifted for structures and 3×3 for energies, which are extrapolated from a Gaussian smearing of 0.2 eV. Each energy had a search for lower electronic states. rev-vdW-DF2's also tested for a magnet, and the other methods have spin only where it found one. Wavenumbers are with the slab held still, so by the reduced mass the stretch of a bond to one of its atoms is too low, by up to about half where that atom is much the lighter. Reactants and products are each at their lowest found, and apart, from runs that aren't among those timed here. Atoms count as bonded within 1.22 times the sum of their covalent radii plus 0.1 Å, and hollows of different stacking aren't told apart.", "search": "The learned potential PET-MAD began 18 scans and 40 guesses with the bonds half made, and refined the lowest, which it also tried at 24 other places. Another learned potential climbed from 32 copies of the lowest tops. DFT tried 3 of the lowest paths, and a lower one may exist. Moves between sites and conformers are taken to be faster than the step. One calculator jumped between all these structures, which is the likely cause of any warning on its trajectory's energy.", "known_errors": ["Against 15 barriers of small molecules on Ru, Rh, Ir and NiAl, derived from measurements (three are those of functionals that match molecular beams, one of them RPBE), the mean absolute error was 0.41 eV (46% of the mean size) in rev-vdW-DF2, 0.50 (55%) in r²SCAN+rVV10, 0.35 (39%) in optB88-vdW and 0.16 (18%) in RPBE. On average rev-vdW-DF2 put the 7 from the gas 0.56 eV (77%) too low, the 5 splittings on the surface 0.29 eV (31%) too low and the 3 recombinations 0.28 eV (22%) too high. In rev-vdW-DF2, 29 differences between them of over 0.2 eV (0.87 on average) were 58% off, and 86% had the right sign. So rev-vdW-DF2 missed our pass mark (0.2 eV and 25%, with differences under 50% off and 85% right in sign). RPBE met it. Trends between faces are barely tested. No measured case had a halogen, a precursor or a large ligand, or was on Mo or a silicide.", "No measured case had B, Si, P, a bare cluster or a C–C scission, and the error in an energy of formation grows with each atom.", "A random 162 steps were searched again on PET-MAD alone, about three times as hard and from another seed. In rev-vdW-DF2 its top was over 0.1 eV lower (about 14% of a typical barrier) in 24, and that much higher in 11. Only 10 of the lower ones were converged saddles that lead to the products, and those were at most 0.5 eV lower.", "As a test of the program alone, VASP made r²SCAN+rVV10 single points on the same structures for 1099 steps of smaller fragments without spin. Its barriers differed from our DFT code's by a mean 0.004 eV (0.6% of their mean size), and by at most 0.03."], "outcome": "The top is a saddle that was converged on DFT's forces, with a negative curvature along its mode. DFT relaxations from its two sides gave the structures before and after it. Those could stop at 0.05 eV/Å, so either may be a shelf and no true minimum.", "top_above_the_reactants_eV": {"rev-vdW-DF2": 0.83, "r²SCAN+rVV10": 0.87, "optB88-vdW": 0.84, "RPBE": 0.85, "range": "0.04 eV, 5% of their mean size (0.04 eV without RPBE)"}, "reaction_energy_eV": {"rev-vdW-DF2": -0.69, "r²SCAN+rVV10": -0.77, "optB88-vdW": -0.7, "RPBE": -0.59, "range": "0.18 eV, 26% of their mean size (0.08 eV without RPBE)", "signs": "agree"}, "rates": {"about": "By transition-state theory, at kT/h over the highest in free energy of the top and the two sides, with no tunnelling, diffusion or count of equivalent paths. Where two fragments meet, a constant is per site, and is to be multiplied by both coverages. The adsorbate's atoms vibrate harmonically on a rigid slab, with imaginary modes and those under 50 cm⁻¹ raised to that, which understates the entropy of what is loosely bound.", "°C": [200, 300, 400], "forward": {"rev-vdW-DF2_zero_point_change_to_the_top_eV": -0.07, "rev-vdW-DF2_prefactor_over_the_top_at_300_°C_per_s": "1.2e+13", "log10_rate_constant_per_s": {"rev-vdW-DF2": [4.9, 6.4, 7.4], "r²SCAN+rVV10": [4.4, 6.0, 7.1], "optB88-vdW": [4.7, 6.3, 7.3], "RPBE": [4.6, 6.1, 7.2], "range": [0.5, 0.4, 0.3], "range_without_RPBE": [0.5, 0.4, 0.3]}}, "backward": {"rev-vdW-DF2_zero_point_change_to_the_top_eV": -0.04, "rev-vdW-DF2_prefactor_over_the_top_at_300_°C_per_s": "7.4e+12", "log10_rate_constant_per_s": {"rev-vdW-DF2": [-2.9, -0.1, 1.8], "r²SCAN+rVV10": [-4.2, -1.2, 0.9], "optB88-vdW": [-3.2, -0.4, 1.6], "RPBE": [-2.2, 0.5, 2.4], "range": [2.0, 1.7, 1.5], "range_without_RPBE": [1.3, 1.1, 0.9]}}}, "in_rev-vdW-DF2": {"apart": {"CCCCC*": "C to 3 Mo (×5)", "C*": "C to 5 Mo", "CCCC*": "C to 3 Mo (×4)"}, "along_the_path": {"before": {"eV_against_the_top_on_the_structures_mesh": -0.84, "parting_C4–C5_Å": 1.42, "bonded": "C to 3 Mo (×5)"}, "top": {"eV_against_the_top_on_the_structures_mesh": 0.0, "parting_C4–C5_Å": 1.94, "bonded": "C to 3 Mo (×4); C to 4 Mo"}, "after": {"eV_against_the_top_on_the_structures_mesh": -0.93, "parting_C4–C5_Å": 2.8, "bonded": "C to 3 Mo (×4); C to 5 Mo"}}, "at_the_top": {"bonds_to_the_slab_Å": {"C1–Mo(s)": [2.06, 2.17, 2.2], "C2–Mo(s)": [2.26, 2.28, 2.42], "C3–Mo(s)": [2.23, 2.34, 2.47], "C4–Mo(s)": [2.09, 2.19, 2.31], "C5–Mo(s)": [2.06, 2.06, 2.19, 2.38]}, "own_bonds_Å": {"C1–C2": 1.39, "C2–C3": 1.42, "C3–C4": 1.4}, "bader_charge_e": -3.02, "bader_charges_e": {"C1": -0.72, "C2": -0.42, "C3": -0.39, "C4": -0.54, "C5": -0.95}, "work_function_eV": {"clean": 4.84, "with_it": 5.01}, "d_band_centre_of_the_bonded_atoms_when_clean_eV": -0.21, "largest_move_of_a_slab_atom_Å": 0.28, "wavenumbers_cm-1": "436i 293 308 331 379 409 440 476 492 518 529 573 849 1232 1365", "structure_Å": "C1 0.00 0.00 1.38; C2 1.02 -0.92 1.58; C3 1.15 -2.34 1.63; C4 2.17 -3.27 1.45; C5 4.04 -2.88 1.06; Mo(s) -0.46 -1.69 0.06; Mo(s) -1.33 0.95 0.13; Mo(s) 1.47 0.91 0.07; Mo(s) 2.55 -1.63 0.05; Mo(s) 0.52 -4.19 0.11; Mo(s) 3.18 -4.47 0.06; Mo(s) 5.19 -1.50 0.06; Mo(s) 5.83 -4.12 0.09"}}, "run_times": ["a search for a fragment's poses with the learned potential PET-MAD (69 atoms): 368 s on 16 vCPUs (Intel Xeon).", "a search for a step's saddles with the learned potential PET-MAD (69 atoms): 308 s on 16 vCPUs (Intel Xeon).", "rev-vdW-DF2 search for a saddle and its ends in our DFT code, with the learned potential PET-MAD choosing the steps, 2 runs (69 atoms): 826 to 1,237 s each on 16 vCPUs (Intel Xeon).", "rev-vdW-DF2 relaxation of a slab in our DFT code (64 atoms): 29 s on 16 vCPUs (AMD EPYC).", "rev-vdW-DF2 single point on a slab in our DFT code, with a search for lower electronic states, 3 runs (64 to 69 atoms): 19 to 242 s each on 16 vCPUs (AMD EPYC).", "r²SCAN+rVV10 single point on a slab in our DFT code, with a search for lower electronic states, 2 runs (64 to 69 atoms): 123 to 145 s each on 16 vCPUs (AMD EPYC).", "optB88-vdW single point on a slab in our DFT code, with a search for lower electronic states, 2 runs (64 to 69 atoms): 37 to 45 s each on 16 vCPUs (AMD EPYC).", "RPBE single point on a slab in our DFT code, with a search for lower electronic states, 2 runs (64 to 69 atoms): 32 to 70 s each on 16 vCPUs (AMD EPYC, Intel Xeon).", "searches for saddles and their ends with a learned potential, and not DFT (69 atoms): 6 s on one shared H100.", "rev-vdW-DF2 force constants of an adsorbate by finite differences in our DFT code (69 atoms): 1,599 s on 16 vCPUs (Intel Xeon)."]}